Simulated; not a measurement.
{"film": "amorphous In–Ga–Zn oxide (In:Ga:Zn = 1:4:1)", "defect": "one added H", "method": "Plane-wave PAW DFT in VASP 6.6.1, with the potentials In_d, Ga_d_GW, Zn, O and H, at 450 eV, in a periodic amorphous cell of about 72 metal atoms, made self-consistent at the one k-point (¼, ¼, ¼). Each run begins with a rough one in PBEsol, which in a charged cell gives a BRMIX warning, as it starts from neutral atoms. Every run is a single point at a structure that r²SCAN relaxed in our DFT code, in a cell that a learned potential had quenched. A defect's structure is a minimum from a search about one site. It needn't be the lowest there, nor its charge the stable one. The cell has one defect for about 100 O, and a uniform background cancels any charge. Its O are matched to the perfect film's by the least movement, which also names any vacant site, and a distance from the defect is from the nearest of that site and its H. r²SCAN and LAK are meta-GGAs, and HSE06 is a screened hybrid. A shift is a core electron's binding energy, as XPS sees it, less its element's mean in the perfect cell. An initial-state shift has no hole, and is that of the depth of r²SCAN's 1s level, for the metals too. A shift with the hole comes from the cost in total energy of taking an electron from one atom's O 1s, In 3d, Ga 2p or Zn 2p shell and out of the cell, while the valence electrons relax, without spin, and the atoms and the other core electrons are held. That cost less the 1s level's depth is set against its mean over eight O, or two atoms of that metal, drawn at random from the perfect cell, and the difference is added to the initial-state shift. A defect's cell is aligned with the perfect one on the levels of the half of the atoms that lie furthest from the defect. The atoms described are any hydroxyl's O, the nearest metal to any H on metal and, where electrons are trapped, the nearby metal or pair of metals whose spheres gain most s electrons in r²SCAN. Beside an H, those must also match the metals that hold the electrons in our DFT code. If that leaves no O or no metal, the most changed one is added, which is that within 4 Å whose 1s level the defect moves most, up or down. In, Ga and Zn count as bonded to O within 2.65, 2.35 and 2.5 Å, and to H within 2.45, 2.2 and 2.25, and H to O within 1.3.", "film's_making": "The film is modelled by 8 cubic, periodic and stoichiometric cells of 174 atoms, with no surface and no hydrogen of their own. A learned potential cooled each from a melt, at 10 K/ps from 1,900 to 700 K, at no pressure. r²SCAN relaxed the cells to zero pressure, though a cube keeps a shear stress of about 1 GPa, and aged them: it put a vacancy (neutral, and +2) or a proton at each O, or a hydride beside each metal atom, relaxed, undid that and relaxed again, and kept any form that was over 0.04 eV lower with no O–O or metal–metal bond. A wider search can still find lower ones. A sputtered or ALD film isn't made so, and its structure may differ.", "known_errors": "An initial-state shift can have the wrong sign beside a defect: in our first 450 or so defects, r²SCAN's hole added 0.4 to 1.0 eV at a hydroxyl, and took 0.3 to 1.0 eV from a metal with trapped electrons, 0.2 ± 0.1 from a hydride's metal and 0.1 ± 0.2 from an O beside a vacancy. Beside a charged defect that was alone, with no free carriers, the shifts would be roughly 0.2 eV higher for each positive charge and lower for each negative one, which can be 100% of them, and that isn't added. The few drawn atoms leave the zero of the shifts with a hole unsure by about 0.04 eV, or 8% of a shift of 0.5 eV. In five defects' cells, a cutoff of 600 eV or four k-points moved r²SCAN's shifts by at most 0.01 eV, or 2% of their mean size. Between gases, such shifts were within about 5% of those of PySCF with all electrons, though each metal had only two or three gases. No larger cell was tried, and no second code has repeated a film.", "lab_check": "Against hydroxyls' measured O 1s shifts in eight crystalline hydroxides and oxyhydroxides, r²SCAN's were 14% (0.16 eV) off on average, mostly too small, which passes our bar of 25%. LAK's and HSE06's were 12% off. In amorphous InGaZnO₄, ZnGa₂O₄ and ZnAl₂O₄, seven separations of O 1s from a metal's line, less the same in that metal's own oxide, were 92% (0.23 eV) off in r²SCAN, which misses that bar, though the sources themselves scatter by 0.1 to 0.3 eV. The shifts of metal–metal bonds in GaSe and InSe had the right sign and were 33% too small, but are too few for a test. No shift at a vacancy or a hydride was checked.", "series": "XPS shifts: added H atoms in amorphous In–Ga–Zn oxide (In:Ga:Zn = 1:4:1)", "cell": {"name": "cell 6, site 145", "atoms_with_no_defect": "In12 Ga48 Zn12 O102", "side_Å": 13.08, "film's_density_g/cm³": 5.53}, "charge": "−1", "hydrogen_is": "a hydroxyl", "atoms_within_4_Å_of_the_defect_or_described_below,_by_their_numbers_in_this_cell,_xyz_in_Å": "H 174: 0.00 0.00 0.00; O 83: 0.53 -0.40 -0.71; Ga 56: 2.37 0.23 -0.35; O 106: 0.23 -1.64 1.75; Ga 35: 0.10 1.93 1.48; O 95: 1.76 1.67 0.66; Ga 42: -0.97 -0.29 2.33; In 7: 0.04 -2.58 -0.18; O 99: -1.70 0.70 -2.02; Ga 47: -0.47 2.12 -1.75; O 123: -0.64 2.99 -0.08; Ga 26: -1.04 -0.84 -2.90; O 165: -2.78 0.04 1.73; O 140: -1.98 -2.68 0.34; O 120: -0.36 -2.47 -2.28; O 82: 1.31 2.35 -2.06; O 157: 3.18 -0.78 1.11; O 88: 2.79 -0.56 -2.09; O 128: 2.17 -2.89 -0.36", "about_this_form": ["A wider search in r²SCAN has since found a lower form at this site and charge.", "Its H is bonded as at charge +1, and metals nearby trap the two further electrons. Except in Ga-rich films with no In, such forms nearly always lie over their site's form at +1 in HSE06, even with the Fermi level at the conduction edge.", "The film doesn't go back once this defect is undone, so its changes include a lasting rearrangement."], "atoms": [{"line": "O 1s of atom 83", "is": "a hydroxyl's O", "neighbours_(and_how_many_O_each_metal_has)": "Ga at 1.98 Å (5 O), In at 2.29 Å (6 O); H at 0.966 Å", "from_the_defect_Å": 0.97, "in_the_perfect_film": "Ga at 1.81 Å (4 O), Ga at 1.88 Å (4 O), Ga at 2.12 Å (5 O)", "moved_from_there_Å": 1.44, "initial-state_shift_in_r²SCAN_eV": 0.35, "of_which_the_change_from_the_perfect_film_eV": 0.26, "shift_with_the_hole_eV": {"r²SCAN": 0.74, "LAK": 0.86, "HSE06": 0.73}}, {"line": "Ga 2p of atom 35", "is": "a metal with a share of the trapped electrons", "neighbours": "O at 1.86, 1.87 and 2.03 Å; nearest metal Ga at 2.60 Å", "from_the_defect_Å": 2.44, "in_the_perfect_film": "O at 1.80, 1.85, 1.88 and 1.98 Å; nearest metal Ga at 2.89 Å", "moved_from_there_Å": 0.26, "s_electrons_gained_in_r²SCAN": 0.1, "initial-state_shift_in_r²SCAN_eV": -0.03, "of_which_the_change_from_the_perfect_film_eV": 0.21, "shift_with_the_hole_eV": {"r²SCAN": -0.51, "LAK": -0.51, "HSE06": -0.55}}, {"line": "Ga 2p of atom 42", "is": "a metal with a share of the trapped electrons", "neighbours": "O at 1.89, 1.94 and 1.95 Å; nearest metal Ga at 2.60 Å", "from_the_defect_Å": 2.54, "in_the_perfect_film": "O at 1.82, 1.85, 1.88 and 1.88 Å; nearest metal Zn at 2.81 Å", "moved_from_there_Å": 0.44, "s_electrons_gained_in_r²SCAN": 0.07, "initial-state_shift_in_r²SCAN_eV": 0.28, "of_which_the_change_from_the_perfect_film_eV": 0.4, "shift_with_the_hole_eV": {"r²SCAN": -0.2, "LAK": -0.2, "HSE06": -0.22}}], "other_atoms_within_4_Å": {"columns": "the atom (and its neighbours), its distance from the defect in Å, its initial-state shift in r²SCAN, and the change in that from the perfect film, in eV", "rows": ["Ga 56 (5 O, was 4 O) 2.41 0.00 -0.45", "O 106 (In2Ga) 2.41 -0.56 -0.39", "O 95 (Ga2Zn, was Ga3) 2.52 -0.76 -0.45", "In 7 (6 O, was 5 O) 2.58 -0.34 -0.32", "O 99 (Ga3) 2.73 0.26 -0.04", "Ga 47 (4 O, was 5 O) 2.78 0.18 0.28", "O 123 (Ga3) 3.06 0.27 0.66", "Ga 26 (4 O) 3.19 -0.21 0.04", "O 165 (Ga3) 3.27 0.10 0.33", "O 140 (InGaZn) 3.35 -0.57 -0.16", "O 120 (InGa2) 3.38 -0.02 -0.41", "O 82 (InGaZn) 3.39 -0.46 0.03", "O 157 (Ga3) 3.46 0.36 -0.34", "O 88 (Ga2Zn2) 3.53 0.12 -0.33", "O 128 (InGa2) 3.64 0.15 -0.23"]}, "initial-state_shifts_in_r²SCAN_of_the_cell's_101_O_other_than_a_hydroxyl's": {"mean_change_from_the_perfect_film_of_the_11_within_4_Å_eV": -0.12, "greatest_eV": {"here": 0.86, "at_the_same_sites_in_the_perfect_film": 0.88}, "number_over_+0.8_eV": {"here": 1, "at_the_same_sites_in_the_perfect_film": 1}}, "rough_addition_to_the_shifts_beside_the_defect_if_it_were_alone,_with_no_background_or_free_carriers,_as_a_point_charge_in_the_film's_calculated_static_permittivity_eV": -0.22, "mean_seconds_for_one_hole_on_16_vCPUs,_with_the_last_two_starting_from_r²SCAN's_orbitals": {"the start in PBEsol": 272, "r²SCAN": 463, "LAK": 412, "HSE06": 2753}, "run_times": ["r²SCAN ground state, with core levels and field gradients, in VASP, 2 runs (174 to 175 atoms): 579 to 658 s each on 16 vCPUs (Intel Xeon).", "single points with a core hole in r²SCAN, then LAK, then HSE06, in VASP, 3 runs (175 atoms): 3,544 to 4,606 s each on 16 vCPUs (AMD EPYC, Intel Xeon).", "LAK ground state, with core levels and field gradients, in VASP (175 atoms): 916 s on 16 vCPUs (AMD EPYC).", "HSE06 ground state, with core levels and field gradients, in VASP (175 atoms): 4,284 s on 16 vCPUs (AMD EPYC)."]}